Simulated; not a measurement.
{"formula": "Mg6PtIn", "space_group": "R-3m", "property": "electric field gradients and quadrupole couplings", "method": {"name": "r²SCAN", "program": "dft", "known_error": "These runs use's own PAW data, which differ from the ground state's."}, "notes": ["The gradients are for atoms at rest. Vzz is the tensor's principal value of largest size. A coupling is the size of eQVzz/h, for the isotope's tabulated quadrupole moment Q (Stone, IAEA, INDC(NDS)-0833, 2021). A site's number counts its element's sites in the structure's order.", "Spin–orbit coupling is left out, which can move the gradients at and beside Pt and In. In our tests it moved some heavy elements' by next to nothing, and Bi's in Bi₂Se₃ by over half.", "We haven't compared a gradient at Pt with measurement, so the known error doesn't cover it."], "caution": "Some of these results are doubtful; see the notes after them.", "structure": {"cell": {"a": 4.784, "c": 23.505}, "sites": [["Mg", "6c", 0, 0, 0.117], ["Mg", "6c", 0, 0, 0.2511], ["Mg", "6c", 0, 0, 0.3695], ["Pt", "3a", 0, 0, 0], ["In", "3b", 0, 0, 0.5]], "relaxed_in": "r²SCAN", "starting_structure": "a calculated one from the Alexandria database"}, "values": {"sites": {"Mg1": {"Vzz_1e21_V_per_m2": -1.04, "asymmetry": 0.0, "isotope": "25Mg", "quadrupole_coupling_size_MHz": 5.02, "highest_NQR_line_MHz": 1.51}, "Mg2": {"Vzz_1e21_V_per_m2": 0.04}, "Mg3": {"Vzz_1e21_V_per_m2": 1.05, "asymmetry": 0.0, "isotope": "25Mg", "quadrupole_coupling_size_MHz": 5.06, "highest_NQR_line_MHz": 1.52}, "Pt": {"Vzz_1e21_V_per_m2": 2.37, "asymmetry": 0.0, "Vzz_axis": "along c (towards a neighbouring Mg)"}, "In": {"Vzz_1e21_V_per_m2": -2.16, "asymmetry": 0.0, "isotope": "115In", "quadrupole_coupling_size_MHz": 40.4, "highest_NQR_line_MHz": 6.73}}}, "ground_state": {"method": "r²SCAN", "program": "dft", "energy_above_hull_meV_per_atom": 73, "magnetic_order": "none"}, "notes_on_the_results": {"notes": ["By Löwdin's projections in the DFT code, Pt's d orbitals hold 9.44 electrons, and dxy + dx²−y² − (dxz + dyz)/2 − dz² is +0.02, with z along the axis of Vzz. These counts move charge from anions to cations, so they compare only between sites with like neighbours, and to about 0.03 electron. A positive imbalance makes Vzz more positive, but uneven p orbitals, which aren't counted, often outweigh it.", "The gradient at Pt is what is left of large parts that cancel.", "At Mg1, Mg2, Mg3 and In, a coarser mesh of k-points may change the gradient by up to a quarter, or by 0.04 × 10²¹ V/m² where it is small.", "At Mg2 the asymmetry comes out as 0.00, and 25Mg's coupling and highest NQR line as 0.174 and 0.052 MHz. Only Vzz is given as a value, and it shows only that the gradient is near zero, since in a metal so small a one may be mostly the k-mesh's noise."]}, "run_times": {"this_property": ["r²SCAN single point with electric field gradients (8 atoms, 2,916 k-points): 61 s on 4 vCPUs (Intel Xeon).", "r²SCAN single point with electric field gradients on a coarser k-mesh as a check (8 atoms, 1,323 k-points): 24 s on 4 vCPUs (Intel Xeon).", "r²SCAN single point (8 atoms, 784 k-points): 26 s on 4 vCPUs (Intel Xeon).", "Together these used 7.4 vCPU-minutes."]}}